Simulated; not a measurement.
{"formula": "V5GaSn2", "space_group": "I4/mcm", "property": "electric field gradients and quadrupole couplings", "method": {"name": "r²SCAN", "program": "dft", "known_error": "In our tests on 74 crystals, none a known magnet or with a U, 83 quadrupole couplings lay typically 10% from the measured ones, but small ones can be far off, and in four salts with nearly degenerate d orbitals Fe's Mössbauer splittings were mostly 1.6 to 3 times too large."}, "notes": ["The gradients are for atoms at rest. Vzz is the tensor's principal value of largest size. A coupling is the size of eQVzz/h, for the isotope's tabulated quadrupole moment Q (Stone, IAEA, INDC(NDS)-0833, 2021). A site's number counts its element's sites in the structure's order.", "Spin–orbit coupling is left out, which can move the gradients at and beside Sn. In our tests it moved some heavy elements' by next to nothing, and Bi's in Bi₂Se₃ by over half.", "The gradients are those of the magnetic state, whose order, uneven filling of the orbitals or slight distortion can give a site a gradient or an asymmetry that the structure's symmetry forbids. Where it makes a site's atoms differ, the largest is given. An NQR line leaves out the hyperfine field of that order, which would split it.", "The remaining notes are on the crystal's structure and ground state.", "r²SCAN can choose the wrong magnetic order, or give one to a crystal that really has none."], "caution": "The crystal's structure or ground state is in some doubt; see the notes after the results.", "structure": {"cell": {"a": 10.322, "c": 4.953}, "sites": [["V", "4b", 0, 0.5, 0.25], ["V", "16k", 0.068, 0.2201, 0], ["Ga", "4a", 0, 0, 0.25], ["Sn", "8h", 0.1681, 0.6681, 0]], "relaxed_in": "r²SCAN", "starting_structure": "a guess, made by putting other elements into another crystal's structure, and relaxing or resizing it with learned potentials"}, "values": {"sites": {"V1": {"Vzz_1e21_V_per_m2": 0.28, "asymmetry": 0.0, "isotope": "51V", "quadrupole_coupling_size_MHz": 0.35, "highest_NQR_line_MHz": 0.075}, "V2": {"Vzz_1e21_V_per_m2": -0.81, "asymmetry": 0.72, "isotope": "51V", "quadrupole_coupling_size_MHz": 1.02, "highest_NQR_line_MHz": 0.206}, "Ga": {"Vzz_1e21_V_per_m2": 3.21, "asymmetry": 0.14, "Vzz_axis": "along c (towards a neighbouring Ga)", "isotope": "69Ga", "quadrupole_coupling_size_MHz": 13.3, "highest_NQR_line_MHz": 6.66}, "Sn": {"Vzz_1e21_V_per_m2": 10.6, "asymmetry": 0.23}}}, "ground_state": {"method": "r²SCAN", "program": "dft", "energy_above_hull_meV_per_atom": 40, "magnetic_order": "antiferromagnetic"}, "notes_on_the_results": {"notes": ["By Löwdin's projections, Ga's p orbital along the axis of Vzz holds 0.79 electrons, and the two across it 0.98 each on average. These counts move charge from anions to cations, so they compare only between sites with like neighbours, and to about 0.03 electron. In our tests an imbalance of under 0.2 electron followed the gradient poorly.", "The remaining notes are on the crystal's structure and ground state.", "In its magnetic order, a distortion shifts atoms by up to 0.02 Å, which is averaged out in the structure that is given.", "The ground state's band edges weren't searched for again with spin–orbit coupling, so its gap with that may be too wide.", "Calculated moments can open a gap as narrow as this crystal's in one that is really a metal, as r²SCAN's do in TaSe₂, though a real gap may also be wider."]}, "run_times": {"this_property": ["r²SCAN single point with electric field gradients, 2 runs (32 atoms, spin-polarised): 49 s (108 k-points) and 2.3 min (192 k-points) on 16 vCPUs.", "r²SCAN single point (32 atoms, 180 k-points, spin-polarised): 88 s on 16 vCPUs (AMD EPYC).", "Together these used 73 vCPU-minutes."]}}